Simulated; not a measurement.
{"step": "Al(N(CH3)2)2(Me-amd)* → Al(N(CH3)2)2* + Me-amd*", "abbreviations": {"Me-amd": "N,N'-dimethylacetamidinate, C4H9N2"}, "face": "RuAl(110)", "about": "Part of a network of reactions for the thermal atomic layer deposition of RuAl on itself. The slab was cut from the crystal at rev-vdW-DF2's lattice (a = 2.993 Å), and is 6.3 Å thick, with its lowest 50% of atoms held and Al and Ru outermost. In rev-vdW-DF2 its surface energy is 42% above that of the lowest face that was tried, (100), at chemical potentials midway between those of the film's equilibria with its two neighbouring solids. In rev-vdW-DF2's tests of this slab with Cl, CO and an adatom, a finer k-mesh than the energies' moved an energy of adsorption by up to 0.007 eV (0.4%), a wider cell (where the site was the same) by 0.01 eV (0.6%), and more held layers by 0.05 eV (2.7%), where the percentages are of those energies' mean size. The clean slab has no moment in rev-vdW-DF2, but r²SCAN+rVV10 has a magnetic state that is 1 meV an atom lower, which isn't used.", "method": "Plane-wave PAW DFT in our DFT code. rev-vdW-DF2 made the structures and vibrations, from starts that learned potentials proposed, and r²SCAN+rVV10, optB88-vdW and RPBE are single points on those structures. optB88-vdW is close kin to rev-vdW-DF2, so their agreement shows little, and RPBE has no dispersion, so it binds large fragments too weakly. A star marks what is adsorbed. Each fragment is alone in its cell on a clean face, where a film that grows is crowded and rough. Energies are electronic, with no zero-point energy unless they say so. The slab is Al56Ru56, with its lowest 56 atoms held, in a cell of 1.77 nm² by 25 Å, with a dipole correction. Its k-mesh is 2×2 shifted for structures and 3×3 shifted for energies, which are extrapolated from a Gaussian smearing of 0.2 eV. Each energy had a search for lower electronic states. rev-vdW-DF2's also tested for a magnet, and the other methods have spin only where it found one. Wavenumbers are with the slab held still, so by the reduced mass the stretch of a bond to one of its atoms is too low, by up to about half where that atom is much the lighter. Reactants and products are each at their lowest found, and apart, from runs that aren't among those timed here. Free molecules and solids were relaxed in rev-vdW-DF2 too, in cells and meshes of their own, and each method has one cutoff for them and the slab. Atoms count as bonded within 1.22 times the sum of their covalent radii plus 0.1 Å, and hollows of different stacking aren't told apart.", "search": "The learned potential PET-MAD began 32 scans, and refined the lowest, which it also tried at 24 other places. Another learned potential climbed from 32 copies of the lowest tops. DFT tried 3 of the lowest paths, and a lower one may exist. Moves between sites and conformers are taken to be faster than the step. One calculator jumped between all these structures, which is the likely cause of any warning on its trajectory's energy.", "known_errors": ["Against 15 barriers of small molecules on Ru, Rh, Ir and NiAl, derived from measurements (three are those of functionals that match molecular beams, one of them RPBE), the mean absolute error was 0.41 eV (46% of the mean size) in rev-vdW-DF2, 0.50 (55%) in r²SCAN+rVV10, 0.35 (39%) in optB88-vdW and 0.16 (18%) in RPBE. On average rev-vdW-DF2 put the 7 from the gas 0.56 eV (77%) too low, the 5 splittings on the surface 0.29 eV (31%) too low and the 3 recombinations 0.28 eV (22%) too high. In rev-vdW-DF2, 29 differences between them of over 0.2 eV (0.87 on average) were 58% off, and 86% had the right sign. So rev-vdW-DF2 missed our pass mark (0.2 eV and 25%, with differences under 50% off and 85% right in sign). RPBE met it. Trends between faces are barely tested. No measured case had a halogen, a precursor or a large ligand, or was on Mo or a silicide.", "In all 26 whole reactions that were checked against tabulated enthalpies (of metal halides, carbonyls and RuO₄), all four methods put the way from the gaseous precursor to the film too far uphill, by a mean 1.6 to 1.9 eV a molecule (47% to 57% of the mean size). Their spread doesn't show this error, and how it's shared among the steps is unknown.", "A random 162 steps were searched again on PET-MAD alone, about three times as hard and from another seed. In rev-vdW-DF2 its top was over 0.1 eV lower (about 14% of a typical barrier) in 24, and that much higher in 11. Only 10 of the lower ones were converged saddles that lead to the products, and those were at most 0.5 eV lower.", "As a test of the program alone, VASP made r²SCAN+rVV10 single points on the same structures for 1099 steps of smaller fragments without spin. Its barriers differed from our DFT code's by a mean 0.004 eV (0.6% of their mean size), and by at most 0.03."], "outcome": "The top is a saddle that was converged on DFT's forces, with a negative curvature along its mode. DFT relaxations from its two sides gave the structures before and after it. Those could stop at 0.05 eV/Å, so either may be a shelf and no true minimum.", "top_above_the_reactants_eV": {"rev-vdW-DF2": 0.31, "r²SCAN+rVV10": 0.36, "optB88-vdW": 0.29, "RPBE": 0.04, "range": "0.32 eV, 128% of their mean size (0.07 eV without RPBE)"}, "top_above_the_free_molecule_eV": {"rev-vdW-DF2": -2.38, "r²SCAN+rVV10": -2.68, "optB88-vdW": -2.36, "RPBE": 0.15, "range": "2.83 eV, 150% of their mean size (0.32 eV without RPBE)", "signs": "differ, but only by RPBE's"}, "reaction_energy_eV": {"rev-vdW-DF2": -0.19, "r²SCAN+rVV10": -0.1, "optB88-vdW": -0.12, "RPBE": -0.44, "range": "0.34 eV, 160% of their mean size (0.09 eV without RPBE)", "signs": "agree"}, "rates": {"about": "By transition-state theory, at kT/h over the highest in free energy of the top and the two sides, with no tunnelling, diffusion or count of equivalent paths. Where two fragments meet, a constant is per site, and is to be multiplied by both coverages. The adsorbate's atoms vibrate harmonically on a rigid slab, with imaginary modes and those under 50 cm⁻¹ raised to that, which understates the entropy of what is loosely bound.", "°C": [200, 300, 400], "forward": {"rev-vdW-DF2_zero_point_change_to_the_top_eV": 0.03, "rev-vdW-DF2_prefactor_over_the_top_at_300_°C_per_s": "4.0e+13", "log10_rate_constant_per_s": {"rev-vdW-DF2": [9.9, 10.6, 11.1], "r²SCAN+rVV10": [9.4, 10.2, 10.7], "optB88-vdW": [10.2, 10.8, 11.3], "RPBE": [12.9, 13.0, 13.1], "range": [3.5, 2.8, 2.4], "range_without_RPBE": [0.8, 0.6, 0.6]}}, "backward": {"rev-vdW-DF2_zero_point_change_to_the_top_eV": 0.08, "rev-vdW-DF2_prefactor_over_the_top_at_300_°C_per_s": "3.2e+12", "log10_rate_constant_per_s": {"rev-vdW-DF2": [6.4, 7.5, 8.2], "r²SCAN+rVV10": [6.8, 7.8, 8.5], "optB88-vdW": [7.3, 8.3, 8.9], "RPBE": [6.6, 7.6, 8.3], "range": [0.9, 0.8, 0.7], "range_without_RPBE": [0.9, 0.8, 0.7]}}, "from_the_gas": {"about": "Of an ideal gas that is trapped at every collision, and then either leaves or takes this step, on 15 sites a nm².", "collisions_per_site_and_s_at_10_Pa": [5700.0, 5200.0, 4800.0], "log10_chance_per_collision": {"rev-vdW-DF2": [0.0, 0.0, 0.0], "r²SCAN+rVV10": [0.0, 0.0, 0.0], "optB88-vdW": [0.0, 0.0, 0.0], "RPBE": [-11.6, -11.2, -10.9], "range": [11.6, 11.2, 10.9], "range_without_RPBE": [0.0, 0.0, 0.0]}}}, "in_rev-vdW-DF2": {"apart": {"Al(N(CH3)2)2(Me-amd)*": "Al to 1 Al and 2 Ru; N to 1 Ru (×3); H to 1 Ru", "Al(N(CH3)2)2*": "Al to 1 Al and 2 Ru; N to 1 Ru", "Me-amd*": "N to 1 Ru (×2)"}, "along_the_path": {"before": {"eV_against_the_top_on_the_structures_mesh": -0.17, "parting_Al1–N24_Å": 1.98, "bonded": "Al to 1 Al and 2 Ru; N to 1 Ru (×3)"}, "top": {"eV_against_the_top_on_the_structures_mesh": 0.0, "parting_Al1–N24_Å": 2.32, "bonded": "Al to 1 Al and 2 Ru; N to 1 Ru (×3)"}, "after": {"eV_against_the_top_on_the_structures_mesh": -0.3, "parting_Al1–N24_Å": 3.16, "bonded": "Al to 1 Al and 2 Ru; N to 1 Ru (×2); N to 1 Al and 1 Ru"}}, "at_the_top": {"bonds_to_the_slab_Å": {"Al1–Ru(s)": [2.47, 2.71], "Al1–Al(s)": [2.75], "N6–Ru(s)": [2.26], "N24–Ru(s)": [2.27], "N30–Ru(s)": [2.11]}, "own_bonds_Å": {"Al1–N6": 1.93, "C2–N6": 1.48, "N6–C7": 1.47, "Al1–N15": 1.82, "C11–N15": 1.45, "N15–C16": 1.45, "Al1–N24": 2.32, "C20–N24": 1.48, "N24–C25": 1.38, "C25–C26": 1.51, "C25–N30": 1.32, "N30–C31": 1.47}, "bader_charge_e": 0.07, "bader_charges_e": {"Al1": 2.15, "C2": 0.3, "N6": -1.27, "C7": 0.31, "C11": 0.35, "N15": -1.39, "C16": 0.36, "C20": 0.28, "N24": -1.21, "C25": 0.98, "C26": 0.02, "N30": -1.1, "C31": 0.31}, "work_function_eV": {"clean": 4.91, "with_it": 3.95}, "d_band_centre_of_the_bonded_atoms_when_clean_eV": -0.83, "largest_move_of_a_slab_atom_Å": 0.23, "wavenumbers_cm-1": "113i 57 63 73 78 91 97 119 129 148 156 161 186 191 203 204 218 227 237 250 257 263 284 299 324 337 345 373 384 397 438 443 514 535 559 612 619 798 908 949 968 992 1006 1011 1047 1069 1069 1077 1079 1086 1094 1101 1116 1119 1120 1151 1201 1243 1291 1346 1372 1380 1382 1396 1399 1403 1406 1410 1411 1417 1419 1425 1432 1437 1438 1441 1446 1450 1452 1467 1497 2818 2843 2853 2854 2856 2863 2864 2883 2898 2906 2910 2919 2939 2970 2973 2982 2991 2997 3007 3008 3073", "structure_Å": "Al1 0.00 0.00 2.16; C2 2.05 1.79 3.06; H3 2.10 1.71 4.17; H4 2.99 2.24 2.70; H5 1.22 2.47 2.81; N6 1.85 0.46 2.45; C7 2.89 -0.42 3.00; H8 3.89 0.01 2.81; H9 2.87 -1.41 2.54; H10 2.77 -0.52 4.10; C11 -2.34 1.17 3.44; H12 -3.05 0.57 4.06; H13 -2.72 1.15 2.40; H14 -2.43 2.22 3.79; N15 -0.98 0.69 3.53; C16 -0.47 0.82 4.88; H17 -1.13 0.31 5.61; H18 -0.40 1.88 5.20; H19 0.53 0.38 4.97; C20 0.47 -2.75 2.92; H21 0.25 -3.72 3.38; H22 0.86 -2.07 3.71; H23 1.29 -2.93 2.20; N24 -0.70 -2.21 2.19; C25 -1.89 -2.47 2.85; C26 -1.88 -2.49 4.36; H27 -2.75 -1.94 4.75; H28 -0.98 -2.03 4.77; H29 -1.95 -3.52 4.75; N30 -3.00 -2.71 2.19; C31 -4.20 -2.97 2.99; H32 -4.96 -3.42 2.34; H33 -4.01 -3.67 3.82; H34 -4.62 -2.03 3.40; Al(s) -0.73 1.42 -0.08; Ru(s) 1.76 0.61 0.19; Ru(s) -0.79 -1.21 0.16; Ru(s) -3.17 -2.84 0.09"}}, "notes": ["Whatever has over nine atoms other than H is in a wider cell than the rest. Each energy is taken against its own cell's clean slab.", "In RPBE the reactant lies above the free molecule at this structure, so that method's rates here mean little.", "No barrier was sought between the gas and its adsorbed state."], "run_times": ["a search for a fragment's poses with the learned potential PET-MAD (146 atoms): 1,962 s on 16 vCPUs (Intel Xeon).", "a search for a step's saddles with the learned potential PET-MAD (146 atoms): 1,810 s on 16 vCPUs (AMD EPYC).", "rev-vdW-DF2 search for a saddle and its ends in our DFT code, with the learned potential PET-MAD choosing the steps, 2 runs (146 atoms): 1,034 to 1,977 s each on 16 vCPUs (Intel Xeon).", "rev-vdW-DF2 relaxation of a slab in our DFT code (112 atoms): 59 s on 16 vCPUs (Intel Xeon).", "rev-vdW-DF2 single point on a slab in our DFT code, with a search for lower electronic states, 3 runs (112 to 146 atoms): 43 to 1,091 s each on 16 vCPUs (AMD EPYC, Intel Xeon).", "r²SCAN+rVV10 single point on a slab in our DFT code, with a search for lower electronic states, 2 runs (112 to 146 atoms): 177 to 510 s each on 16 vCPUs (AMD EPYC, Intel Xeon).", "optB88-vdW single point on a slab in our DFT code, with a search for lower electronic states, 2 runs (112 to 146 atoms): 160 to 302 s each on 16 vCPUs (Intel Xeon).", "RPBE single point on a slab in our DFT code, with a search for lower electronic states, 2 runs (112 to 146 atoms): 69 s each on 16 vCPUs (AMD EPYC).", "searches for saddles and their ends with a learned potential, and not DFT (146 atoms): 21 s on one shared H100.", "rev-vdW-DF2 force constants of an adsorbate by finite differences in our DFT code, 6 runs (146 atoms): 923 to 1,317 s each on 16 vCPUs (AMD EPYC, Intel Xeon)."]}